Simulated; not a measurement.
{"formula": "C9H18N2O3S", "space_group": "P2_1", "property": "electric field gradients and quadrupole couplings", "method": {"name": "r²SCAN+rVV10", "program": "dft", "known_error": "In our tests on 74 crystals, 83 quadrupole couplings of various elements lay typically 10% from the measured ones, and within 25% four times in five, though small ones can be far off."}, "notes": ["The gradients are for atoms at rest. Vzz is the tensor's principal value of largest size. A coupling is the size of eQVzz/h, for the isotope's tabulated quadrupole moment Q (Stone, IAEA, INDC(NDS)-0833, 2021). A site's number counts its element's sites in the structure's order.", "Our tests had no ²H, and no ¹⁴N in a molecule. Where water or a CH₃, NH₃ or NH₄ group turns, a measured coupling is an average, and can be far smaller.", "The remaining notes are on the crystal's structure and ground state.", "In a crystal of molecules, the gap in r²SCAN+rVV10 was typically 35 to 45% narrower than by G₀W₀ in our tests."], "caution": "Some of these results are doubtful; see the notes after them.", "values": {"sites": {"C1": {"Vzz_1e21_V_per_m2": 1.4, "asymmetry": 0.34}, "C2": {"Vzz_1e21_V_per_m2": 3.28, "asymmetry": 0.3}, "C3": {"Vzz_1e21_V_per_m2": 2.96, "asymmetry": 0.26}, "C4": {"Vzz_1e21_V_per_m2": 0.59, "asymmetry": 0.99}, "C5": {"Vzz_1e21_V_per_m2": 1.78, "asymmetry": 0.45}, "C6": {"Vzz_1e21_V_per_m2": 3.45, "asymmetry": 0.14}, "C7": {"Vzz_1e21_V_per_m2": 1.25, "asymmetry": 0.25}, "C8": {"Vzz_1e21_V_per_m2": -0.95, "asymmetry": 0.64}, "C9": {"Vzz_1e21_V_per_m2": 0.6, "asymmetry": 0.72}, "H1": {"Vzz_1e21_V_per_m2": 2.75, "asymmetry": 0.03, "isotope": "2H", "quadrupole_coupling_size_MHz": 0.19, "highest_NQR_line_MHz": 0.144}, "H2": {"Vzz_1e21_V_per_m2": 2.82, "asymmetry": 0.04, "isotope": "2H", "quadrupole_coupling_size_MHz": 0.195, "highest_NQR_line_MHz": 0.148}, "H3": {"Vzz_1e21_V_per_m2": 2.7, "asymmetry": 0.05, "isotope": "2H", "quadrupole_coupling_size_MHz": 0.187, "highest_NQR_line_MHz": 0.142}, "H4": {"Vzz_1e21_V_per_m2": 2.77, "asymmetry": 0.02, "isotope": "2H", "quadrupole_coupling_size_MHz": 0.191, "highest_NQR_line_MHz": 0.145}, "H5": {"Vzz_1e21_V_per_m2": 2.73, "asymmetry": 0.03, "isotope": "2H", "quadrupole_coupling_size_MHz": 0.189, "highest_NQR_line_MHz": 0.143}, "H6": {"Vzz_1e21_V_per_m2": 2.79, "asymmetry": 0.02, "isotope": "2H", "quadrupole_coupling_size_MHz": 0.193, "highest_NQR_line_MHz": 0.146}, "H7": {"Vzz_1e21_V_per_m2": 2.67, "asymmetry": 0.08, "isotope": "2H", "quadrupole_coupling_size_MHz": 0.184, "highest_NQR_line_MHz": 0.142}, "H8": {"Vzz_1e21_V_per_m2": 2.72, "asymmetry": 0.06, "isotope": "2H", "quadrupole_coupling_size_MHz": 0.188, "highest_NQR_line_MHz": 0.144}, "H9": {"Vzz_1e21_V_per_m2": 3.38, "asymmetry": 0.19, "isotope": "2H", "quadrupole_coupling_size_MHz": 0.234, "highest_NQR_line_MHz": 0.187}, "H10": {"Vzz_1e21_V_per_m2": 2.72, "asymmetry": 0.01, "isotope": "2H", "quadrupole_coupling_size_MHz": 0.188, "highest_NQR_line_MHz": 0.142}, "H11": {"Vzz_1e21_V_per_m2": 2.71, "asymmetry": 0.06, "isotope": "2H", "quadrupole_coupling_size_MHz": 0.187, "highest_NQR_line_MHz": 0.144}, "H12": {"Vzz_1e21_V_per_m2": 2.72, "asymmetry": 0.03, "isotope": "2H", "quadrupole_coupling_size_MHz": 0.188, "highest_NQR_line_MHz": 0.143}, "H13": {"Vzz_1e21_V_per_m2": 2.69, "asymmetry": 0.03, "isotope": "2H", "quadrupole_coupling_size_MHz": 0.186, "highest_NQR_line_MHz": 0.141}, "H14": {"Vzz_1e21_V_per_m2": 2.91, "asymmetry": 0.25, "isotope": "2H", "quadrupole_coupling_size_MHz": 0.201, "highest_NQR_line_MHz": 0.163}, "H15": {"Vzz_1e21_V_per_m2": 2.84, "asymmetry": 0.04, "isotope": "2H", "quadrupole_coupling_size_MHz": 0.196, "highest_NQR_line_MHz": 0.149}, "H16": {"Vzz_1e21_V_per_m2": 2.7, "asymmetry": 0.03, "isotope": "2H", "quadrupole_coupling_size_MHz": 0.186, "highest_NQR_line_MHz": 0.141}, "H17": {"Vzz_1e21_V_per_m2": 2.8, "asymmetry": 0.03, "isotope": "2H", "quadrupole_coupling_size_MHz": 0.194, "highest_NQR_line_MHz": 0.147}, "H18": {"Vzz_1e21_V_per_m2": 2.71, "asymmetry": 0.03, "isotope": "2H", "quadrupole_coupling_size_MHz": 0.187, "highest_NQR_line_MHz": 0.141}, "O1": {"Vzz_1e21_V_per_m2": 11.9, "asymmetry": 0.1, "isotope": "17O", "quadrupole_coupling_size_MHz": 7.36, "highest_NQR_line_MHz": 2.2}, "O2": {"Vzz_1e21_V_per_m2": -14.2, "asymmetry": 0.4, "isotope": "17O", "quadrupole_coupling_size_MHz": 8.77, "highest_NQR_line_MHz": 2.55}, "O3": {"Vzz_1e21_V_per_m2": 11.8, "asymmetry": 0.14, "isotope": "17O", "quadrupole_coupling_size_MHz": 7.33, "highest_NQR_line_MHz": 2.19}, "N1": {"Vzz_1e21_V_per_m2": -7.23, "asymmetry": 0.32, "Vzz_axis": "at 90° to the line to its nearest atom, an H", "isotope": "14N", "quadrupole_coupling_size_MHz": 3.57, "highest_NQR_line_MHz": 2.97}, "N2": {"Vzz_1e21_V_per_m2": -11.0, "asymmetry": 0.36, "Vzz_axis": "at 85° to the line to its nearest atom, an H", "isotope": "14N", "quadrupole_coupling_size_MHz": 5.45, "highest_NQR_line_MHz": 4.57}, "S": {"Vzz_1e21_V_per_m2": 3.6, "asymmetry": 0.64, "isotope": "33S", "quadrupole_coupling_size_MHz": 6.04, "highest_NQR_line_MHz": 3.22}}}, "structure": {"cell": {"a": 5.558, "b": 10.974, "c": 8.56, "beta": 94.21}, "sites": [["C", "2a", 0.026, 0, 0.3543], ["C", "2a", 0.0437, 0.4192, 0.3768], ["C", "2a", 0.0977, 0.2834, 0.1558], ["C", "2a", 0.1609, 0.3711, 0.0257], ["C", "2a", 0.1607, 0.4747, 0.5283], ["C", "2a", 0.3262, 0.6253, 0.1616], ["C", "2a", 0.3716, 0.4013, 0.6025], ["C", "2a", 0.4238, 0.4159, 0.0456], ["C", "2a", 0.4554, 0.5544, 0.0401], ["H", "2a", 0.0353, 0.4479, 0.0247], ["H", "2a", 0.0602, 0.5458, 0.7481], ["H", "2a", 0.0958, 0.7639, 0.8527], ["H", "2a", 0.0984, 0.9131, 0.3173], ["H", "2a", 0.1247, 0.3247, 0.9133], ["H", "2a", 0.1726, 0.0567, 0.4043], ["H", "2a", 0.1345, 0.6022, 0.1557], ["H", "2a", 0.1954, 0.1978, 0.1464], ["H", "2a", 0.3162, 0.2951, 0.3675], ["H", "2a", 0.3087, 0.31, 0.6298], ["H", "2a", 0.337, 0.7229, 0.1365], ["H", "2a", 0.3515, 0.0756, 0.9456], ["H", "2a", 0.3901, 0.5897, 0.9248], ["H", "2a", 0.4031, 0.0602, 0.6631], ["H", "2a", 0.4411, 0.4455, 0.7103], ["H", "2a", 0.5103, 0.3832, 0.1564], ["H", "2a", 0.4722, 0.8766, 0.0455], ["H", "2a", 0.5205, 0.3932, 0.5267], ["O", "2a", 0.0788, 0.7014, 0.4206], ["O", "2a", 0.1497, 0.9587, 0.6837], ["O", "2a", 0.4404, 0.6612, 0.6024], ["N", "2a", 0.1674, 0.3315, 0.3105], ["N", "2a", 0.432, 0.6024, 0.3211], ["S", "2a", 0.2787, 0.6237, 0.4705]], "relaxed_in": "r²SCAN+rVV10", "starting_structure": "a measured one from the Crystallography Open Database"}, "ground_state": {"method": "r²SCAN+rVV10", "program": "dft", "energy_above_hull_meV_per_atom": 142, "magnetic_order": "none"}, "notes_on_the_results": {"notes": ["By Löwdin's projections, N1's p orbital along the axis of Vzz holds 1.59 electrons, and the two across it 1.24 each on average; N2's p orbital along the axis of Vzz holds 1.79 electrons, and the two across it 1.25 each on average. These counts move charge from anions to cations, so they compare only between sites with like neighbours, and to about 0.03 electron. In our tests such counts followed large changes of a gradient, but not always those of about 10%.", "Where the asymmetry is near 1, Vzz's sign and axis say little.", "The remaining notes are on the crystal's structure and ground state.", "Its volume ends 6% smaller than in the measured structure from which it began. The calculation leaves out thermal and zero-point expansion."]}, "run_times": {"this_property": ["r²SCAN+rVV10 single point with electric field gradients (66 atoms, 84 k-points): 31 s on 16 vCPUs (Intel Xeon).", "r²SCAN+rVV10 single point (66 atoms, 84 k-points): 51 s on 16 vCPUs (Intel Xeon).", "Together these used 22 vCPU-minutes."]}}